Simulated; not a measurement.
{"formula": "YbTcIrSi2", "space_group": "I-4m2", "property": "relaxed structure and formation energy", "method": {"name": "r²SCAN", "program": "dft", "known_error": "On alloys and other crystals with few anions or none in our tests, it missed measured formation enthalpies by 0.05 eV per atom and volumes by 1.5% on average. Its competing phases and elements may have used any of our builds. Put on one zero, their energies agreed within 0.13 meV per atom in nine of ten, but about one magnetic run in fifty ended in another state."}, "notes": ["A learned potential took the relaxation's first steps, and DFT finished it. No distortion of lower symmetry was looked for, except any that an order of spins or orbitals brings, so the crystal may be unstable against one.", "The values with spin–orbit coupling rest on a further run, with no atom moved and the spins started along c. All the others leave it out.", "The hull is built from a list of measured and predicted phases of these elements, in the same method. Most of those were relaxed by a learned potential and then loosely by DFT, which in a few left the potential's cell as it was.", "In our tests the cohesive energies of 22 transition metals missed by 0.4 eV per atom on average, and a compound carries its elements' errors in proportion.", "The density takes Tc's mass number as 98.", "The states at the Fermi level are averaged over about 0.1 eV.", "The formation energy is relative to fcc Yb, hcp Tc, fcc Ir and diamond Si.", "Our list of phases has no other structure of this formula, so none was compared.", "r²SCAN binds trivalent Yb too weakly, by about 0.6 eV for each Yb atom beyond its usual error, and divalent YbCl₂ by 0.4, in our tests against measurement. It also puts Yb's filled 4f levels too high, which narrows the gap of a compound of divalent Yb or closes it.", "Technetium has no stable isotope, so this crystal is radioactive."], "caution": "Some of these results are doubtful; see the notes after them.", "values": {"formation_energy_eV_per_atom": -0.876, "energy_above_hull_meV_per_atom": 0, "cohesive_energy_eV_per_atom": 5.83, "band_gap_eV": 0.0, "states_at_fermi_level_per_eV_per_atom": 1.06, "unenhanced_sommerfeld_coefficient_mJ_per_K2_per_mol_of_atoms": 2.49, "density_g_per_cm3": 10.26, "volume_Å3_per_atom": 16.8, "magnetic_order": "antiferromagnetic", "kind_of_order_is_decided_in_this_method": false, "net_moment_μB_per_formula_unit": 0.0, "formation_energy_with_spin_orbit_eV_per_atom": -0.881, "band_gap_with_spin_orbit_eV": 0.0, "states_at_fermi_level_with_spin_orbit_per_eV_per_atom": 1.62, "dimensions_of_bonding": 3, "is_polar": false, "nearest_neighbours_Å": {"Ir–Si": 2.38, "Tc–Si": 2.38, "Yb–Tc": 3.18}, "neighbours": {"Yb": "4 Tc at 3.18 Å, 4 Ir at 3.18 Å and 8 Si at 3.21 Å [2 more Si at 3.55 Å]", "Tc": "4 Si at 2.38 Å, 4 Ir at 2.96 Å and 4 Yb at 3.18 Å", "Ir": "4 Si at 2.38 Å, 4 Tc at 2.96 Å and 4 Yb at 3.18 Å", "Si": "2 Tc at 2.38 Å, 2 Ir at 2.38 Å, 1 Si at 2.51 Å and 4 Yb at 3.21 Å [1 more Yb at 3.55 Å]"}, "lowest_mixture_of_other_formulas": [{"formula": "YbIr2Si2", "space_group": "I4/mmm", "share_of_atoms": 0.5, "formation_energy_eV_per_atom": -1.108, "structure_is_by_analogy": true}, {"formula": "YbTc2Si2", "space_group": "I4/mmm", "share_of_atoms": 0.5, "formation_energy_eV_per_atom": -0.582, "structure_is_by_analogy": true}], "energy_above_that_mixture_meV_per_atom": -32}, "structure": {"cell": {"a": 4.183, "c": 9.605}, "sites": [["Yb", "2a", 0, 0, 0], ["Tc", "2c", 0, 0.5, 0.25], ["Ir", "2d", 0, 0.5, 0.75], ["Si", "4e", 0, 0, 0.3694]], "relaxed_in": "r²SCAN", "before_relaxation": {"source": "a calculated one from the Open Quantum Materials Database", "space_group": "I-4m2", "cell": {"a": 4.214, "c": 9.66}, "sites": [["Yb", "2a", 0, 0, 0], ["Tc", "2c", 0, 0.5, 0.25], ["Ir", "2d", 0, 0.5, 0.75], ["Si", "4e", 0, 0, 0.37]]}}, "notes_on_the_results": {"notes": ["The relaxed crystal is itself among the listed phases, one from OQMD.", "The magnetic order is undecided, since the lowest states are too close to rank with confidence. DFT often gives a metal weak moments that the real one lacks, so this one's may not be real.", "Spin–orbit coupling's change in the states at the Fermi level is so large that it may come from a sharp peak in the density of states, and is then unreliable.", "Spin–orbit coupling takes its largest spin moment from 0.30 to 0.19 μB."]}, "run_times": {"relaxation_and_ground_state": ["The learned potential PET-MAD, first guess at the structure, which DFT may not use (5 atoms): 15 s on 4 vCPUs (Intel Xeon).", "r²SCAN single point, 9 runs (spin-polarised): from 14 s (5 atoms, 128 k-points) to 62 s (5 atoms, 1,152 k-points) on 4 vCPUs (AMD EPYC), summing to 5.2 min.", "r²SCAN relaxation (5 atoms, 512 k-points, spin-polarised, 6 steps): 4.2 min on 16 vCPUs (Intel Xeon).", "r²SCAN single point (5 atoms, 400 k-points, light settings): 4 s on 4 vCPUs (AMD EPYC).", "r²SCAN single point, 2 runs (10 atoms, spin-polarised): 11 s (256 k-points, light settings) and 30 s (576 k-points) on 16 vCPUs (Intel Xeon).", "r²SCAN relaxation (10 atoms, 576 k-points, spin-polarised, 4 steps): 51 s on 16 vCPUs (Intel Xeon).", "r²SCAN single point with band energies (10 atoms, 576 k-points, bands at 424 k-points, spin-polarised): 39 s on 16 vCPUs (AMD EPYC).", "r²SCAN single point with density of states (10 atoms, 135 k-points, 1,080-point k-mesh for the density of states, spin-polarised): 2.0 min on 16 vCPUs (Intel Xeon).", "r²SCAN+SOC single point with density of states (10 atoms, 135 k-points, 1,080-point k-mesh for the density of states): 1.9 min on 16 vCPUs (Intel Xeon).", "Together these used 3.1 vCPU-hours."]}}